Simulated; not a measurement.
{"formula": "HfZr2FeCu2Al3", "space_group": "Amm2", "property": "orbital make-up of the electronic states", "method": {"name": "r²SCAN, with Löwdin's projections of the states", "program": "our DFT code", "known_error": "In our tests on 61 crystals, our DFT code and VASP agreed within 0.05 eV on a centre and 1 point on a share nine times in ten, but another choice of orbitals often changes a share by 10 to 60% of itself, and typically moves a centre by 0.1 eV, or by 0.3 for an early metal's d and 0.7 for a metal's p."}, "notes": ["Our DFT code projects the states on free atoms' orbitals, made orthogonal by Löwdin's method, and our own script averages over energy, so counts and shares are approximate.", "A shell's centre is the mean energy of the middle 80% of its filled states, over all its element's atoms, and its marks are the means around their 10% and 90% points. Its count includes its share of the bonds, so a formally empty shell has one too.", "Energies are from the Fermi level, and states are counted down to −12 eV, or −17 for Hf 5d, Zr 4d and Al 3p. A shell may have gaps between its marks, so its centre is a mean and needn't be a level. Weight in a distant band can pull a mark far out, and the centre too.", "Densities of states are of both spins, and are converged to about 5%, except beside narrow peaks and in dips. Those at the Fermi level are averaged over about 0.1 eV, so beside a steep edge they take in its tail.", "The rest of the states lies in shells that aren't named, such as most elements' outer s, or in no orbital, as between the atoms. Most metals' empty p shells aren't projected on, so their neighbours' counts and shares take in part of that weight.", "These states are calculated without spin–orbit coupling, which would split Hf 5d.", "The remaining notes are on the crystal's structure and ground state.", "r²SCAN puts the magnetic metals Cr, Fe and Co too low in energy beside many of their compounds, so one that has been made can seem unstable, most of all where that element is among its competing phases.", "A non-collinear magnetic order, of which none was calculated, may be lower.", "r²SCAN can give a metal moments that are too large, or that the real one lacks, and can choose the wrong order."], "structure": {"cell": {"a": 4.079, "b": 11.1, "c": 6.485}, "sites": [["Hf", "2a", 0, 0, 0], ["Zr", "4d", 0, 0.2054, 0.3839], ["Fe", "2a", 0, 0, 0.5971], ["Cu", "4e", 0.5, 0.1644, 0.0894], ["Al", "2b", 0.5, 0, 0.3497], ["Al", "4e", 0.5, 0.1216, 0.7113]], "relaxed_in": "r²SCAN", "starting_structure": "a calculated one from the Open Quantum Materials Database"}, "values": {"filled_shells": {"Hf 5d": {"electrons_per_atom": 3.1, "centre_eV": -2.02, "lower_mark_eV": -5.0, "upper_mark_eV": -0.3}, "Zr 4d": {"electrons_per_atom": 3.1, "centre_eV": -1.85, "lower_mark_eV": -4.8, "upper_mark_eV": -0.3}, "Fe 3d": {"electrons_per_atom": 6.9, "centre_eV": -1.79, "lower_mark_eV": -3.2, "upper_mark_eV": -0.4}, "Cu 3d": {"electrons_per_atom": 9.6, "centre_eV": -3.6, "lower_mark_eV": -4.1, "upper_mark_eV": -2.7}, "Al 3p": {"electrons_per_atom": 2.5, "centre_eV": -2.94, "lower_mark_eV": -6.3, "upper_mark_eV": -0.5}}, "states_at_the_fermi_level_per_eV_per_atom": 0.74, "mean_states_per_eV_per_atom_in_ranges_from_the_fermi_level": {"−1.5 to 0 eV": 0.84, "−0.3 to 0 eV": 0.8, "0 to 0.3 eV": 0.58, "0 to 1.5 eV": 0.5}, "shares_at_the_fermi_level_percent": {"Zr 4d": 33, "Fe 3d": 17, "Hf 5d": 17, "Al 3p": 17, "Cu 3d": 6, "the rest": 10}, "states_at_the_fermi_level_per_eV_per_atom_of_its_element": {"Hf 5d": 1.15, "Zr 4d": 1.1, "Fe 3d": 1.16, "Cu 3d": 0.19, "Al 3p": 0.37}}, "ground_state": {"method": "r²SCAN", "program": "our DFT code", "energy_above_hull_meV_per_atom": 64, "magnetic_order": "antiferromagnetic"}, "notes_on_the_results": {"notes": ["Within 1.5 eV of the Fermi level the density of states, per eV and atom and averaged over about 0.1 eV, is highest (1.04) at −0.55 eV. Within 1.5 eV of the Fermi level it is lowest (0.20) at +0.80 eV."]}, "run_times": {"this_property": ["Our DFT code, r²SCAN single point with density of states (18 atoms, 7×7×7 k-mesh, 13×13×13 k-mesh for the density of states, spin-polarised): 9.1 min on 16 vCPUs (AMD EPYC)."]}}